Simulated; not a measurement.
{"formula": "Ba2Mg3Bi4", "space_group": "Cmce", "property": "relaxed structure and formation energy", "method": {"name": "r²SCAN+rVV10", "program": "our DFT code"}, "notes": ["A learned potential took the relaxation's first steps, and DFT finished it. No distortion of lower symmetry was looked for, except any that an order of spins or orbitals brings, so the crystal may be unstable against one.", "The values with spin–orbit coupling rest on a further run, with no atom moved. All the others leave it out. In our tests on six compounds, our DFT code and VASP differed by 0.01 eV per atom on average in the coupling's effect on the formation energy.", "The hull is built from a list of measured and predicted phases of these elements, in the same method. Most of those were relaxed by a learned potential and then loosely by DFT, which in a few left the potential's cell as it was.", "Without spin–orbit coupling, which lowers free atoms of Tl, Pb, Bi and Po, the cohesive energy is too high.", "The states at the Fermi level are averaged over about 0.1 eV.", "A label such as Mg1 counts that element's sites, in the structure's order.", "The formation energy is relative to bcc Ba, hcp Mg and rhombohedral Bi.", "Our list of phases has no other structure of this formula, so none was compared."], "values": {"formation_energy_eV_per_atom": -0.754, "energy_above_hull_meV_per_atom": 50, "cohesive_energy_eV_per_atom": 2.99, "band_gap_eV": 0.0, "states_at_fermi_level_per_eV_per_atom": 0.24, "unenhanced_sommerfeld_coefficient_mJ_per_K2_per_mol_of_atoms": 0.57, "density_g_per_cm3": 7.03, "volume_Å3_per_atom": 31.05, "magnetic_order": "none", "formation_energy_with_spin_orbit_eV_per_atom": -0.743, "band_gap_with_spin_orbit_eV": 0.0, "states_at_fermi_level_with_spin_orbit_per_eV_per_atom": 0.27, "dimensions_of_bonding": 3, "is_polar": false, "nearest_neighbours_Å": {"Mg–Bi": 2.93, "Ba–Bi": 3.56}, "neighbours": {"Ba": "8 Bi at 3.56 to 3.71 Å, 7 Mg at 3.78 to 4.33 Å and 1 Ba at 4.33 Å", "Mg1": "6 Bi (4 at 3.00 and 2 at 3.39 Å) and 4 Ba at 4.08 Å", "Mg2": "5 Bi (1 at 2.93, 2 at 2.99 and 2 at 3.33 Å), 2 Mg at 3.46 Å and 4 Ba (2 at 3.78 and 2 at 3.92 Å)", "Bi1": "3 Mg (1 at 2.93 and 2 at 3.00 Å), 2 Bi at 3.46 Å and 4 Ba (2 at 3.69 and 2 at 3.71 Å)", "Bi2": "5 Mg (2 at 2.99, 2 at 3.33 and 1 at 3.39 Å) and 4 Ba (1 at 3.56, 1 at 3.67 and 2 at 3.71 Å)"}, "lowest_mixture_of_other_formulas": [{"formula": "BaMg2Bi2", "space_group": "P-3m1", "share_of_atoms": 0.556, "formation_energy_eV_per_atom": -0.792, "structure_is_from": "the Materials Project"}, {"formula": "BaMgBi2", "space_group": "Imm2", "share_of_atoms": 0.444, "formation_energy_eV_per_atom": -0.819, "structure_is_from": "our own calculations"}], "energy_above_that_mixture_meV_per_atom": 50}, "structure": {"cell": {"a": 6.925, "b": 17.634, "c": 9.153}, "sites": [["Ba", "8f", 0, 0.115, 0.4177], ["Mg", "4a", 0, 0, 0], ["Mg", "8e", 0.25, 0.2845, 0.25], ["Bi", "8e", 0.25, 0.4506, 0.25], ["Bi", "8f", 0, 0.1897, 0.0569]], "relaxed_in": "r²SCAN+rVV10", "before_relaxation": {"source": "a calculated one from the Alexandria database", "space_group": "Cmce", "cell": {"a": 7.032, "b": 17.858, "c": 9.26}, "sites": [["Ba", "8f", 0, 0.1148, 0.4176], ["Mg", "4a", 0, 0, 0], ["Mg", "8e", 0.25, 0.2832, 0.25], ["Bi", "8e", 0.25, 0.4495, 0.25], ["Bi", "8f", 0, 0.1886, 0.0529]]}}, "notes_on_the_results": {"notes": ["The relaxed crystal is itself among the listed phases, one from Alexandria.", "No moments survive from a start with parallel spins.", "Its electrons could fill whole bands, but these overlap the next by at least 1.14 eV."], "on_the_method": {"known_error": "On compounds with a large volume per atom in our tests, it missed measured formation enthalpies by 0.06 eV per atom and volumes by 1.7% on average. Its competing phases and elements may have used any of our builds. Put on one zero, their energies agreed within 0.13 meV per atom in nine of ten, but about one magnetic run in fifty ended in another state."}}, "run_times": {"relaxation_and_ground_state": ["The learned potential PET-MAD, first guess at the structure, which DFT may not use (18 atoms): 10 s on 4 vCPUs (Intel Xeon).", "Our DFT code, r²SCAN+rVV10 single point (18 atoms, 24 k-points, spin-polarised): 51 s on 4 vCPUs (Intel Xeon).", "Our DFT code, r²SCAN+rVV10 single point, 3 runs (18 atoms): from 7 s (72 k-points, light settings) to 21 s (72 k-points, spin-polarised, light settings) on 16 vCPUs, summing to 48 s.", "Our DFT code, r²SCAN+rVV10 relaxation (18 atoms, 80 k-points, 5 steps): 30 s on 16 vCPUs (Intel Xeon).", "Our DFT code, r²SCAN+rVV10 single point with band energies (18 atoms, 96 k-points, bands at 83 k-points): 34 s on 16 vCPUs (Intel Xeon).", "Our DFT code, r²SCAN+rVV10 single point with density of states (18 atoms, 48 k-points, 384-point k-mesh for the density of states): 32 s on 16 vCPUs (Intel Xeon).", "Our DFT code, r²SCAN+rVV10+SOC single point with density of states (18 atoms, 48 k-points, 384-point k-mesh for the density of states): 56 s on 16 vCPUs (AMD EPYC).", "Together these used 57 vCPU-minutes."]}}